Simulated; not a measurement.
{"formula": "BaO2", "space_group": "Cmce", "property": "phonon spectrum", "method": {"name": "harmonic phonons by finite displacements in r²SCAN", "program": "Our DFT code for the forces and phonopy 4.13 for the interpolation, with our own scripts for the force constants and sums", "known_error": "In our tests of r²SCAN, 11 of 136 crystals with a measured structure had an imaginary mode, and in 7 crystals whose lowest mode was at 20i to 73i cm⁻¹, VASP's lay within 9 cm⁻¹ of it."}, "notes": ["The force constants are from frozen waves at 6 distinct wavevectors, on a superlattice that is at least 15 Å across.", "The LO–TO splitting is from Born charges and ε∞ found by perturbation theory in our DFT code with r²SCAN.", "The zone's boundary is listed only where a wave doubles the cell.", "The dispersion's lines are in the reciprocal axes of the conventional cell, and run from Γ up to the wave that doubles the primitive cell. A point with * is interpolated, which is least sure for the lowest branches, and can make a real mode imaginary. At ζ = 0 the longitudinal modes have their shift for that direction.", "A negative frequency is an imaginary one.", "Wavevectors q are in the reciprocal axes of the conventional cell.", "The remaining notes are on the crystal's structure and ground state.", "The gap in r²SCAN is typically 20 to 30% too narrow, by our tests."], "caution": "Some of these results are doubtful; see the notes after them.", "structure": {"cell": {"a": 13.581, "b": 8.14, "c": 7.658}, "sites": [["Ba", "8d", 0.2299, 0, 0], ["Ba", "8f", 0, 0.1848, 0.3581], ["O", "16g", 0.1157, 0.0821, 0.7002], ["O", "16g", 0.1392, 0.239, 0.6113]], "relaxed_in": "r²SCAN", "starting_structure": "a calculated one from the Alexandria database"}, "values": {"has_imaginary_modes": true, "most_imaginary_frequency_cm-1": -45, "most_imaginary_at": "q = (1, 0, 0)", "highest_frequency_cm-1": 886, "optical_frequencies_at_gamma_cm-1": [33, 48, 52, 63, 65, 72, 81, 87, 90, 91, 97, 102, 102, 105, 105, 112, 112, 116, 126, 127, 138, 140, 147, 151, 155, 172, 177, 185, 186, 190, 194, 194, 195, 199, 200, 206, 207, 217, 221, 224, 226, 226, 227, 232, 233, 238, 239, 262, 263, 271, 274, 275, 277, 291, 294, 294, 299, 304, 316, 332, 344, 876, 878, 878, 881, 881, 883, 883, 886], "frequencies_at_zone_boundary_cm-1": {"q = (1, 0, 0)": [-45, -22, 38, 46, 56, 62, 66, 70, 71, 83, 86, 89, 91, 93, 95, 101, 111, 114, 118, 120, 123, 125, 133, 142, 142, 143, 145, 153, 155, 172, 175, 179, 180, 190, 198, 202, 205, 208, 210, 214, 221, 222, 224, 226, 226, 230, 233, 238, 246, 251, 269, 271, 272, 274, 274, 284, 289, 301, 303, 306, 307, 329, 350, 367, 877, 878, 880, 880, 882, 883, 884, 885], "q = (1/2, 1/2, 0)": [-11, -11, 50, 50, 59, 59, 62, 62, 79, 79, 88, 88, 96, 96, 103, 103, 104, 104, 117, 117, 119, 119, 133, 133, 138, 138, 154, 154, 160, 160, 184, 184, 189, 189, 199, 199, 208, 208, 215, 215, 220, 220, 224, 224, 226, 226, 227, 227, 250, 250, 273, 273, 281, 281, 284, 284, 289, 289, 312, 312, 327, 327, 333, 333, 879, 879, 880, 880, 882, 882, 883, 883], "q = (0, 0, 1/2)": [16, 16, 42, 42, 60, 60, 63, 63, 82, 82, 89, 89, 90, 90, 96, 96, 111, 111, 122, 122, 132, 132, 135, 135, 138, 138, 158, 158, 169, 169, 192, 192, 193, 193, 200, 200, 202, 202, 206, 206, 210, 210, 217, 217, 232, 232, 236, 236, 259, 259, 272, 272, 278, 278, 279, 279, 288, 288, 297, 297, 327, 327, 339, 339, 877, 877, 879, 879, 882, 882, 885, 885], "q = (1/2, 1/2, 1/2)": [53, 53, 54, 54, 62, 62, 69, 69, 82, 82, 89, 89, 95, 95, 101, 101, 103, 103, 117, 117, 128, 128, 128, 128, 140, 140, 148, 148, 167, 167, 184, 184, 188, 188, 194, 194, 206, 206, 208, 208, 221, 221, 223, 223, 227, 227, 228, 228, 265, 265, 270, 270, 273, 273, 282, 282, 291, 291, 303, 303, 321, 321, 336, 336, 879, 879, 880, 880, 882, 882, 883, 883], "q = (1, 0, 1/2)": [54, 54, 64, 64, 67, 67, 75, 75, 80, 80, 83, 83, 89, 89, 94, 94, 97, 97, 118, 118, 121, 121, 139, 139, 146, 146, 147, 147, 161, 161, 180, 180, 194, 194, 198, 198, 205, 205, 209, 209, 218, 218, 223, 223, 225, 225, 234, 234, 245, 245, 272, 272, 275, 275, 281, 281, 292, 292, 318, 318, 320, 320, 334, 334, 878, 878, 878, 878, 883, 883, 884, 884]}, "dispersion_cm-1": {"(ζ, 0, 0)": {"ζ = 0": [0, 0, 0, 33, 48, 52, 63, 65, 72, 81, 87, 90, 91, 97, 102, 102, 105, 112, 112, 112, 116, 126, 127, 138, 140, 147, 151, 159, 172, 177, 185, 186, 190, 194, 194, 199, 200, 203, 206, 207, 221, 224, 226, 226, 227, 233, 233, 237, 238, 262, 263, 271, 274, 275, 277, 289, 291, 294, 294, 304, 316, 332, 344, 371, 876, 878, 878, 881, 882, 883, 883, 886], "ζ = 1/2*": [-35, 10, 39, 42, 54, 56, 63, 69, 74, 76, 83, 89, 93, 94, 96, 97, 102, 108, 121, 123, 127, 127, 131, 139, 140, 143, 148, 153, 167, 172, 175, 183, 189, 192, 194, 198, 206, 207, 211, 216, 216, 218, 222, 223, 226, 231, 235, 240, 248, 250, 266, 268, 274, 277, 277, 287, 290, 298, 301, 304, 311, 330, 347, 369, 877, 878, 879, 881, 882, 882, 884, 886], "ζ = 1": [-45, -22, 38, 46, 56, 62, 66, 70, 71, 83, 86, 89, 91, 93, 95, 101, 111, 114, 118, 120, 123, 125, 133, 142, 142, 143, 145, 153, 155, 172, 175, 179, 180, 190, 198, 202, 205, 208, 210, 214, 221, 222, 224, 226, 226, 230, 233, 238, 246, 251, 269, 271, 272, 274, 274, 284, 289, 301, 303, 306, 307, 329, 350, 367, 877, 878, 880, 880, 882, 883, 884, 885]}, "(0, ζ, 0)": {"ζ = 0": [0, 0, 0, 33, 48, 52, 63, 65, 72, 81, 87, 90, 91, 97, 102, 103, 105, 105, 112, 112, 116, 126, 127, 138, 140, 147, 151, 155, 175, 177, 185, 186, 190, 194, 194, 195, 200, 206, 207, 217, 221, 222, 226, 226, 227, 233, 233, 238, 239, 262, 263, 271, 274, 275, 277, 291, 294, 294, 299, 304, 310, 332, 344, 346, 876, 878, 878, 881, 881, 883, 883, 886], "ζ = 1/2*": [-29, 18, 38, 56, 57, 61, 70, 72, 74, 81, 82, 87, 91, 97, 99, 100, 105, 114, 115, 115, 120, 122, 130, 131, 131, 140, 154, 155, 157, 171, 179, 179, 183, 200, 201, 203, 203, 208, 208, 221, 222, 222, 222, 223, 223, 227, 228, 231, 236, 266, 273, 274, 274, 279, 283, 285, 290, 297, 302, 315, 319, 325, 336, 338, 879, 879, 880, 880, 882, 882, 883, 883], "ζ = 1": [-45, -22, 38, 46, 56, 62, 66, 70, 71, 83, 86, 89, 91, 93, 95, 101, 111, 114, 118, 120, 123, 125, 133, 142, 142, 143, 145, 153, 155, 172, 175, 179, 180, 190, 198, 202, 205, 208, 210, 214, 221, 222, 224, 226, 226, 230, 233, 238, 246, 251, 269, 271, 272, 274, 274, 284, 289, 301, 303, 306, 307, 329, 350, 367, 877, 878, 880, 880, 882, 883, 884, 885]}, "(0, 0, ζ)": {"ζ = 0": [0, 0, 0, 33, 48, 52, 63, 65, 72, 81, 87, 90, 91, 97, 102, 102, 105, 105, 112, 115, 116, 126, 127, 138, 140, 147, 155, 172, 177, 179, 185, 186, 190, 194, 195, 199, 200, 206, 207, 217, 221, 224, 226, 226, 227, 232, 233, 233, 239, 260, 263, 271, 274, 275, 277, 288, 291, 294, 294, 299, 316, 332, 343, 344, 876, 878, 878, 881, 881, 883, 883, 886], "ζ = 5/24*": [-19, 18, 29, 45, 50, 51, 65, 67, 77, 79, 85, 91, 92, 93, 96, 99, 105, 111, 118, 122, 123, 123, 124, 136, 139, 146, 156, 171, 172, 178, 186, 187, 191, 194, 196, 200, 201, 204, 206, 216, 216, 220, 221, 223, 229, 230, 234, 235, 247, 263, 266, 267, 275, 276, 277, 286, 290, 292, 294, 299, 317, 333, 340, 342, 877, 878, 878, 880, 882, 883, 883, 886], "ζ = 1/4*": [-19, 22, 34, 42, 51, 54, 67, 67, 75, 82, 83, 90, 92, 95, 96, 99, 103, 112, 120, 123, 123, 124, 125, 135, 138, 146, 156, 171, 171, 176, 187, 189, 191, 194, 197, 201, 201, 203, 206, 215, 215, 218, 220, 222, 229, 231, 234, 236, 249, 264, 266, 268, 275, 276, 277, 286, 290, 291, 295, 298, 318, 334, 338, 342, 877, 878, 878, 880, 882, 883, 884, 886], "ζ = 1/2": [16, 16, 42, 42, 60, 60, 63, 63, 82, 82, 89, 89, 90, 90, 96, 96, 111, 111, 122, 122, 132, 132, 135, 135, 138, 138, 158, 158, 169, 169, 192, 192, 193, 193, 200, 200, 202, 202, 206, 206, 210, 210, 217, 217, 232, 232, 236, 236, 259, 259, 272, 272, 278, 278, 279, 279, 288, 288, 297, 297, 327, 327, 339, 339, 877, 877, 879, 879, 882, 882, 885, 885]}}, "density_of_states": {"bin_width_cm-1": 50, "percent_of_modes": [4, 17, 16, 13, 18, 13, 8, 0, 0, 0, 0, 0, 0, 0, 0, 0, 0, 11], "percent_imaginary": 0.6}, "mean_frequency_cm-1": null, "zero_point_energy_meV_per_atom": null, "vibrational_entropy_J_per_K_mol_atoms": null, "isochoric_heat_capacity_J_per_K_mol_atoms": null}, "measured": ["Measured on BaO2 (I4/mmm): highest zone-centre phonon 843 cm⁻¹ (powder, Raman)."], "ground_state": {"method": "r²SCAN", "program": "our DFT code", "energy_above_hull_meV_per_atom": 73, "magnetic_order": "none"}, "notes_on_the_results": {"notes": ["There are imaginary modes at 2 of the 6 wavevectors that were calculated. The lowest calculated mode is 45i cm⁻¹ at the zone-boundary point q = (1, 0, 0). It has 54% of its kinetic energy on Ba and 46% on O. O moves furthest. So the crystal would distort at 0 K, unless zero-point motion prevents it. Heat can make such a structure stable, which harmonic phonons can't show.", "The optical frequencies at Γ are without the shift of the longitudinal modes, which takes none above the highest.", "The sums over the modes don't count as values, since they need every mode to be real. With every imaginary mode, which is 0.6% of all, taken as a real one of the same size, the sums over the zone give a mean frequency of 257 cm⁻¹, a zero-point energy of 47.8 meV per atom, and at 298 K an entropy of 29.8 and a heat capacity of 21.3 J/(K·mol of atoms). The lowest gap in the spectrum runs from 371 to 876 cm⁻¹.", "The remaining notes are on the crystal's structure and ground state.", "The crystal lies 73 meV per atom above another structure of this formula, a measured one (COD 9013413) in space group I4/mmm."]}, "run_times": {"this_property": ["Our DFT code, r²SCAN single point (24 atoms, 48 k-points): 21 s on 4 vCPUs (Intel Xeon).", "Our DFT code, r²SCAN single point, 86 runs: from 7 s (24 atoms, 48 k-points) to 74 s (48 atoms, 24 k-points) on 16 vCPUs, summing to 38 min.", "Our DFT code, r²SCAN DFPT permittivity and Born charges with their ground state (24 atoms, 3×3×3 k-mesh, further k-points of its own for the field's response): 9 s on 16 vCPUs (AMD EPYC).", "phonopy, phonon spectrum and thermal properties from given force constants (24 atoms): 5 s on 4 vCPUs (AMD EPYC).", "phonopy, phonon density of states from given force constants (24 atoms): 3 s on 4 vCPUs (AMD EPYC).", "phonopy, phonon dispersion from given force constants (24 atoms): 2 s on 4 vCPUs (AMD EPYC).", "Together these used 10 vCPU-hours."]}}